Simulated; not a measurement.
{"material": "Two layers of HfSe₂, antiparallel, at −2% biaxial strain", "series": ["Two layers of HfSe₂, antiparallel: the biaxial strain changes"], "method": "Plane-wave PAW DFT in VASP, with static nuclei and a dipole correction, for a free-standing stack. It's relaxed in r²SCAN+rVV10 at 380 eV and 12×12 k-points, and again in each of rev-vdW-DF2, optB86b-vdW and LDA, on that method's own lattice. The lattice is the lone layer's, with the stated strain (positive is tensile). HSE06-D3(BJ) gives single points on the r²SCAN+rVV10 structures, at 350 eV and 9×9 k-points. Levels are generalised Kohn–Sham ones, on the mesh and the lines of symmetry, or for HSE06 on its mesh and at the main method's edges and valleys. Spin–orbit coupling is left out unless it's named, and starts with spin were tried in r²SCAN+rVV10. Each layer's type of structure is assumed, and it may never have been made in that form. The whole upper layer is shifted along the cell's long diagonal, and at each shift only its mean place in the plane is held. Each stacking keeps its symmetry, which in the hollows is threefold. Barriers and stresses are read from a Fourier series through those energies and slopes. Real bilayers switch by moving their walls, so the barrier gives no coercive field. Where a gap is closed, or so small that the smearing lets charge cross it, those k-points are too few. So unless a doubt says otherwise, the levels there, and any step and moved electrons, are from single points with 30×30 k-points and a smearing of 0.01 eV. Two hollows whose steps are subtracted share those settings. A stacking's energy is also from those points if both it and the first hollow have one. The structures, modes, binding energies, sliding curves and barriers keep the usual settings. The FFT grids are set by hand, so that compared runs share them, and VASP warns wherever one is under its accurate size.", "definitions": "In the eclipsed stacking the facing anions lie over each other, and the hollow ones are a third and two thirds of the cell's long diagonal from it. A stacking's letters are its planes' sites from the bottom, with capitals for the anions and a space between layers. Two layers are parallel if the sites run the same way from the first plane of each to its second. The binding energy is against the layers alone on the same lattice, per area of one interface, and a spacing is between the facing planes of atoms. The potential's step is the electrostatic potential in the vacuum above less that below, and so is positive where the dipole points up. An electron's vacuum level is that much higher below than above. The polarisation is the dipole per area, which is ε₀ times the step. The moved electrons are those that cross the middle of a gap as the layers are put together.", "known_errors": ["Against measurements, r²SCAN+rVV10's mean absolute error, as a share of their mean, is 16% for the steps of BN's and four dichalcogenides' parallel stacks of 2 to 6 layers (chiefly Wang et al., arXiv:2108.07659, and Cao et al., arXiv:2407.20303; 14 values, mostly too low; 18% in changes between like cases, with 13 of 16 the right way; mark met); 2.8% for a BN bilayer's steps up to 1.7 GPa (arXiv:2609.30491; 5 values, mostly too high; 13% in changes between like cases, with 10 of 10 the right way; mark met); 6% for the splittings at K between the layers of WSe₂ (2 values; 36% in changes between like cases, with 1 of 1 the right way; mark met); 7% for bilayers' shear modes (10 values, mostly too low; 29% in changes between like cases, with 4 of 4 the right way; mark met); 6% for their breathing modes (7 values, mostly too low; 48% in changes between like cases, with 5 of 5 the right way; mark met); 51% for a shear wall's width in WS₂ (Weston et al., arXiv:1911.12664, who don't define it; 1 value, too high; mark missed); 0.3% for hexagonal layers' lattice constants, against their bulk crystals' (11 values, mostly too high; 2.2% in changes between like cases, with 53 of 53 the right way; mark met); 1.6% for the distances between layers' middles, against their bulk crystals' (13 values, mostly too high; 3.4% in changes between like cases, with 67 of 67 the right way; mark met). The marks are our own, and were set beforehand.", "Barriers and binding energies weren't checked against measurements. In an early sample of these bilayers, the bridge's energy differs from the RPA's by 6% (40 cases, and 30% at worst) in r²SCAN+rVV10, and by 77% (40 cases, mostly above, and 124% at worst) in HSE06-D3(BJ). Neither the RPA nor HSE06-D3(BJ) has its own spacings, on which that energy depends steeply.", "The LDA has no long-range dispersion. Its binding energies in an early sample of bilayers differ from r²SCAN+rVV10's by 34% (144 cases, mostly below, and 50% at worst).", "In an early sample, Quantum ESPRESSO differs from VASP by 7% (47 cases, mostly below, and at worst −9.9 against +1.9 mV) in the step, and 11% (56 cases, mostly below, and 18% at worst) in the bridge's energy. Each such percentage is the sum of the differences' sizes over the sum of the values'. A later case can differ by more than the sample's worst.", "A Janus layer's own step differs between the codes through Quantum ESPRESSO's potentials, which were made for PBE. In one MoSSe layer its step is 11% under VASP's with PseudoDojo's and 5% over with SG15's, while harder potentials move VASP's by under 2%.", "Band edges and gaps weren't checked against measurements. These methods' gaps, HSE06's included, are usually under a free layer's quasiparticle gap."], "doubts": ["Some of these results are doubtful; see the notes after them."], "layers_from_the_bottom": [{"layer": "HfSe₂", "structure": "octahedral (T)", "r²SCAN+rVV10": {"own_lattice_constant_A": 3.748, "strain_percent": -2.0, "size_of_its_own_step_V": 0.0}}], "symmetry": "The two hollow stackings are each other's mirror images, with the same energy and opposite dipoles. So only the first is listed, and the bridge and the eclipsed stacking have no vertical dipole.", "lattice_constant_A": {"r²SCAN+rVV10": 3.673, "rev-vdW-DF2": 3.659, "optB86b-vdW": 3.654, "LDA": 3.601}, "binding_energy_in_the_lower_hollow_meV_per_A2": {"r²SCAN+rVV10": 17.39, "LDA": 12.63}, "stackings": {"first hollow": {"sites": "AbC AcB", "spacing_A": {"r²SCAN+rVV10": 3.203, "rev-vdW-DF2": 3.104, "optB86b-vdW": 3.111, "LDA": 2.959}, "potential's_step_mV": {"r²SCAN+rVV10": 71.1, "rev-vdW-DF2": 94.2, "optB86b-vdW": 92.6, "HSE06-D3(BJ)": 62.4}, "upward_force_left_on_the_upper_layer_eV_per_A_per_cell": {"HSE06-D3(BJ)": -0.134}, "electrons_moved_up_1e12_per_cm2": {"r²SCAN+rVV10": [-1.66]}, "rise_of_the_mean_potential_at_the_atoms_between_the_layers_mV": {"r²SCAN+rVV10": 60.3, "rev-vdW-DF2": 80.7, "optB86b-vdW": 79.5, "HSE06": 52.6}, "shear_mode_of_rigid_layers_per_cm": {"r²SCAN+rVV10": 11.4, "optB86b-vdW": 11.7, "LDA": 11.7}, "breathing_mode_of_rigid_layers_per_cm": {"r²SCAN+rVV10": 26.2, "rev-vdW-DF2": 27.5, "optB86b-vdW": 27.2, "LDA": 29.4}, "gap_eV": {"r²SCAN+rVV10": 0.571, "rev-vdW-DF2 with spin–orbit coupling": -0.044, "LDA": -0.075, "HSE06": 0.909}, "valence_and_conduction_edges_against_the_vacuum_above_eV": {"r²SCAN+rVV10": [-5.604, -5.033], "rev-vdW-DF2 with spin–orbit coupling": [-5.179, -5.222], "LDA": [-5.268, -5.342], "HSE06": [-5.79, -4.882]}, "their_places": {"r²SCAN+rVV10": ["Γ, with 82% and 18% on the layers from the bottom", "M, with 0% and 100% on the layers from the bottom"], "rev-vdW-DF2 with spin–orbit coupling": ["Γ, with 76% and 24% on the layers from the bottom", "M, with 1% and 99% on the layers from the bottom"], "HSE06": ["Γ, with 78% and 22% on the layers from the bottom", "M, with 1% and 99% on the layers from the bottom"]}}, "bridge": {"sites": "midway between the hollows", "energy_over_the_first_hollow_meV_per_cell": {"r²SCAN+rVV10": 12.56, "LDA": 11.7, "HSE06-D3(BJ)": 18.75}, "spacing_A": {"r²SCAN+rVV10": 3.271, "LDA": 3.043}, "upward_force_left_on_the_upper_layer_eV_per_A_per_cell": {"HSE06-D3(BJ)": -0.125}}, "eclipsed": {"sites": "AbC CbA", "energy_over_the_first_hollow_meV_per_cell": {"r²SCAN+rVV10": 67.27, "LDA": 57.6, "HSE06-D3(BJ)": 112.45}, "spacing_A": {"r²SCAN+rVV10": 3.712, "rev-vdW-DF2": 3.605, "optB86b-vdW": 3.609, "LDA": 3.474}, "upward_force_left_on_the_upper_layer_eV_per_A_per_cell": {"HSE06-D3(BJ)": -0.114}}}, "sliding_between_the_hollows": {"change_in_the_step_from_the_first_to_the_second_mV": {"r²SCAN+rVV10": -142.1, "rev-vdW-DF2": -188.5, "optB86b-vdW": -185.2, "HSE06-D3(BJ)": -124.9}, "half_the_change_in_polarisation_pC_per_m": {"r²SCAN+rVV10": 0.629, "rev-vdW-DF2": 0.834, "optB86b-vdW": 0.82, "HSE06-D3(BJ)": 0.553}, "methods_agree_on_that_change's_sign": "yes", "barrier_from_the_lower_hollow_meV_per_cell": {"r²SCAN+rVV10": 12.56, "LDA": 11.7}, "barrier_from_the_lower_hollow_meV_per_A2": {"r²SCAN+rVV10": 1.075, "LDA": 1.042}, "largest_shear_stress_out_of_the_lower_hollow_MPa": {"r²SCAN+rVV10": 253.0, "LDA": 256.0}}, "lone_wall_between_opposite_domains": {"model": "These are worked out from each method's sliding curve and the layer's stiffness, by the continuum Frenkel–Kontorova model of two flat sheets that share the strain, and not from a cell with a wall in it. A shear wall runs along the slip, and a tensile one across it. The width is the slip over its steepest gradient.", "layer's_C11_and_C12_N_per_m": {"r²SCAN+rVV10": [89.0, 19.3], "rev-vdW-DF2": [81.8, 17.9], "optB86b-vdW": [82.6, 18.3], "LDA": [64.4, 3.7]}, "shear_wall's_energy_eV_per_nm": {"r²SCAN+rVV10": 0.68, "optB86b-vdW": 0.656, "LDA": 0.626}, "shear_wall's_width_nm": {"r²SCAN+rVV10": 4.77, "optB86b-vdW": 4.53, "LDA": 4.43}, "tensile_wall's_energy_eV_per_nm": {"r²SCAN+rVV10": 1.087, "optB86b-vdW": 1.051, "LDA": 0.911}, "tensile_wall's_width_nm": {"r²SCAN+rVV10": 7.62, "optB86b-vdW": 7.27, "LDA": 6.45}}, "r²SCAN+rVV10_along_the_long_diagonal": {"shift_from_the_eclipsed_stacking_A": [0.0, 1.06, 2.121, 2.651, 3.181], "energy_meV_per_cell": [67.27, 40.44, 0.0, 7.04, 12.56], "spacing_A": [3.712, 3.49, 3.203, 3.237, 3.271], "potential's_step_mV": [0.0, 15.2, 71.1, 49.0, 0.0]}, "r²SCAN+rVV10_structure_in_the_first_hollow": {"cell_A": [[3.1812, -1.8367, 0.0], [3.1812, 1.8367, 0.0], [0.0, 0.0, 24.0]], "fractional_positions": {"Se": "0.0000 0.0000 0.3007; 0.6667 0.6667 0.4333; 0.0000 0.0000 0.5667; 0.3333 0.3333 0.6993", "Hf": "0.3333 0.3333 0.3670; 0.6667 0.6667 0.6330"}}, "notes_on_the_results": {"doubts": ["In rev-vdW-DF2, rev-vdW-DF2 with spin–orbit coupling, optB86b-vdW and LDA the gap in the first hollow is under 0.15 eV, or closed (bands that overlap can show as a negative gap, or as a small positive one). So small a gap is rough, since the k-mesh and the smearing can move it by a few hundredths of an eV or more.", "In LDA at least one stacking is a semimetal, so the barriers, and any energies from the usual k-points, are rough. "]}, "run_times": ["r²SCAN+rVV10 relaxation in VASP, 8 runs (3 to 6 atoms): 73 to 252 s each on 8 vCPUs (AMD EPYC, Intel Xeon).", "r²SCAN+rVV10 relaxation in VASP, 4 runs (6 atoms): 218 to 532 s each on 16 vCPUs (AMD EPYC, Intel Xeon).", "r²SCAN+rVV10 single point and bands in VASP (6 atoms): 110 s on 16 vCPUs (AMD EPYC).", "r²SCAN+rVV10 single points in VASP (6 atoms): 363 s on 8 vCPUs (AMD EPYC).", "rev-vdW-DF2 relaxation in VASP, 10 runs (3 to 6 atoms): 32 to 1,118 s each on 8 vCPUs (AMD EPYC, Intel Xeon).", "rev-vdW-DF2 single point and bands in VASP (6 atoms): 82 s on 8 vCPUs (Intel Xeon).", "rev-vdW-DF2 single point and bands with spin–orbit coupling in VASP (6 atoms): 363 s on 16 vCPUs (AMD EPYC).", "rev-vdW-DF2 single point and bands with spin–orbit coupling in VASP (6 atoms): 374 s on 32 vCPUs (AMD EPYC).", "rev-vdW-DF2 single points in VASP (6 atoms): 187 s on 8 vCPUs (AMD EPYC).", "optB86b-vdW relaxation in VASP, 10 runs (3 to 6 atoms): 38 to 572 s each on 8 vCPUs (AMD EPYC, Intel Xeon).", "optB86b-vdW single point and bands in VASP (6 atoms): 121 s on 8 vCPUs (AMD EPYC).", "optB86b-vdW single points in VASP (6 atoms): 280 s on 8 vCPUs (AMD EPYC).", "LDA relaxation in VASP, 10 runs (3 to 6 atoms): 21 to 758 s each on 8 vCPUs (AMD EPYC, Intel Xeon).", "LDA single point and bands in VASP (6 atoms): 99 s on 8 vCPUs (AMD EPYC).", "LDA single point and bands in VASP (6 atoms): 44 s on 32 vCPUs (AMD EPYC).", "LDA single points in VASP (6 atoms): 213 s on 8 vCPUs (AMD EPYC).", "HSE06-D3(BJ) single point in VASP, 3 runs (6 atoms): 623 to 844 s each on 32 vCPUs (AMD EPYC).", "r²SCAN+rVV10 single points with spin in VASP (6 atoms): 485 s on 8 vCPUs (Intel Xeon).", "r²SCAN+rVV10 single points of the layers, together and alone, in VASP (6 atoms): 238 s on 8 vCPUs (AMD EPYC)."]}